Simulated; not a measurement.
{"formula": "C5H11CoNO7S", "space_group": "P2_1", "property": "dielectric response", "method": {"name": "r²SCAN+rVV10 finite displacements for the vibrations and the Born charges, by forces and Berry phases, and HSE06 perturbation theory for the electronic permittivity, at 0 K, in its magnetic order", "program": "dft", "known_error": "In our tests of this method on magnetic insulators in which HSE06 gave a value, most of them with a U, the electronic permittivity was typically 5% from the measured one (12 crystals, whose mean errors reached 10%), and the static one typically 7% (15, many measured at room temperature, whose mean errors reached 21%), but no tested crystal was molecular or hydrogen-bonded or was made of layers or chains."}, "notes": ["Perturbation theory here doesn't take r²SCAN with spin, so the electronic permittivity is HSE06's, on the same structure.", "Harmonic stretches of bonds to H lie several per cent above the real ones.", "Any group that turns in the real crystal, and would add to the static permittivity, is held here in one orientation.", "The indices and the reflectance, at normal incidence, hold well below the gap and above the vibrations, and the polarisability is by Clausius and Mossotti's relation. A single permittivity is a mean over directions, and the single index and the reflectance follow from the mean electronic permittivity. The principal indices are listed lowest first, and the birefringence is their spread.", "Tensors have x along a and y in the plane of a and b, and a Born tensor is that of the atom at its site's listed position, with a row for each direction of the field. An element's sites are numbered in the structure's order.", "The listed frequencies are harmonic, at Γ and transverse, with each degenerate set given once. Stability away from Γ wasn't calculated.", "The static permittivity is for a cell that keeps its shape, so it leaves out any part from a piezoelectric strain.", "The remaining notes are on the crystal's structure and ground state.", "Without a U, the gap in r²SCAN+rVV10 of a compound with moments on an open d shell can be several times too narrow.", "r²SCAN+rVV10 can choose the wrong magnetic order, or give one to a crystal that really has none."], "caution": "The crystal's structure or ground state is in some doubt; see the notes after the results.", "structure": {"cell": {"a": 5.178, "b": 9.645, "c": 9.56, "beta": 103.63}, "sites": [["N", "2a", 0.1662, -0.0008, 0.229], ["H", "2a", 0.0626, 0.7061, 0.1552], ["H", "2a", 0.0244, 0.9828, 0.0056], ["H", "2a", 0.2186, 0.3472, 0.2452], ["H", "2a", 0.2618, 0.1122, 0.7122], ["H", "2a", 0.3245, 0.9509, 0.2028], ["H", "2a", 0.2688, 0.6459, 0.284], ["H", "2a", 0.3852, 0.2442, 0.1383], ["H", "2a", 0.3854, 0.9349, 0.6026], ["H", "2a", 0.4704, 0.1157, 0.3604], ["H", "2a", 0.4576, 0.34, 0.4874], ["H", "2a", 0.5362, 0.5329, 0.1696], ["Co", "2a", 0.019, 0.8684, 0.3714], ["C", "2a", 0.0419, 0.5232, 0.9019], ["C", "2a", 0.1097, 0.1571, 0.4239], ["C", "2a", 0.2273, 0.2458, 0.1963], ["C", "2a", 0.2601, 0.1284, 0.3065], ["C", "2a", 0.3107, 0.4598, 0.8983], ["O", "2a", 0.0473, 0.5685, 0.5487], ["O", "2a", 0.1652, 0.2718, 0.4897], ["O", "2a", 0.0883, 0.6856, 0.258], ["O", "2a", 0.3246, 0.3864, 0.7903], ["O", "2a", 0.3643, 0.8677, 0.5228], ["O", "2a", 0.4285, 0.0615, 0.7279], ["O", "2a", 0.5036, 0.4865, 1.0003], ["S", "2a", 0.0944, 0.7118, 0.9231]], "relaxed_in": "r²SCAN+rVV10", "starting_structure": "a measured one from the Crystallography Open Database"}, "values": {"static_permittivity": 4.24, "electronic_permittivity": 2.6, "ionic_permittivity": 1.64, "refractive_index": 1.61, "principal_refractive_indices": [1.582, 1.623, 1.635], "birefringence": 0.053, "reflectance_below_the_gap": 0.055, "electronic_polarisability_Å3_per_formula_unit": 19.3, "static_permittivity_tensor": [[3.44, 0, 0.31], [0, 4.75, 0], [0.31, 0, 4.53]], "electronic_permittivity_tensor": [[2.52, 0, 0.05], [0, 2.63, 0], [0.05, 0, 2.65]], "born_charges_e": [{"site": "N", "mean": -0.91, "tensor": [[-0.86, 0.12, -0.03], [-0.03, -1.02, 0.13], [0, 0.13, -0.86]]}, {"site": "H1", "mean": 0.57, "tensor": [[0.27, 0.03, -0.15], [-0.02, 0.32, 0.18], [-0.11, -0.06, 1.12]]}, {"site": "H2", "mean": 0.04, "tensor": [[0.16, 0.02, -0.04], [0.05, 0.02, -0.07], [0.02, -0.02, -0.05]]}, {"site": "H3", "mean": 0.07, "tensor": [[0.08, 0, -0.02], [0.01, -0.02, -0.08], [-0.04, -0.04, 0.15]]}, {"site": "H4", "mean": 0.51, "tensor": [[0.63, -0.22, 0.06], [-0.19, 0.46, -0.03], [0.01, -0.02, 0.45]]}, {"site": "H5", "mean": 0.43, "tensor": [[0.85, -0.3, -0.14], [-0.16, 0.3, 0.01], [-0.14, 0.04, 0.13]]}, {"site": "H6", "mean": 0.6, "tensor": [[0.93, -0.28, 0.1], [-0.36, 0.52, -0.06], [0.07, -0.05, 0.37]]}, {"site": "H7", "mean": 0.04, "tensor": [[0.03, -0.04, -0.06], [-0.04, 0.13, -0.03], [-0.04, -0.01, -0.05]]}, {"site": "H8", "mean": 0.66, "tensor": [[0.21, -0.06, 0], [-0.11, 0.81, 0.41], [-0.13, 0.55, 0.97]]}, {"site": "H9", "mean": 0.1, "tensor": [[0.21, 0.05, 0], [0.01, 0.09, -0.02], [-0.01, 0.05, 0]]}, {"site": "H10", "mean": 0.71, "tensor": [[1.22, 0.45, -0.07], [0.57, 0.58, 0.08], [0.08, 0.15, 0.32]]}, {"site": "H11", "mean": 0.72, "tensor": [[0.3, 0.03, 0.14], [-0.01, 0.44, 0.27], [0.03, 0.32, 1.44]]}, {"site": "Co", "mean": 2.1, "tensor": [[1.69, 0.15, 0.25], [0.05, 2.33, -0.36], [0.13, -0.14, 2.26]]}, {"site": "C1", "mean": 0.33, "tensor": [[-0.01, 0.22, 0.23], [0.28, 0.48, 0], [0.18, 0.21, 0.53]]}, {"site": "C2", "mean": 1.65, "tensor": [[1.02, 0.58, -0.34], [1.12, 2.59, 0.54], [-0.3, 1.09, 1.34]]}, {"site": "C3", "mean": 0.05, "tensor": [[0.16, 0.09, 0.2], [0.04, -0.13, 0.1], [0.22, 0.05, 0.1]]}, {"site": "C4", "mean": 0.21, "tensor": [[-0.13, -0.03, 0.12], [-0.01, 0.52, 0.13], [0.04, 0.06, 0.25]]}, {"site": "C5", "mean": 1.51, "tensor": [[1.59, -0.27, 0.47], [-0.64, 0.86, 0.73], [0.44, 0.83, 2.07]]}, {"site": "O1", "mean": -1.29, "tensor": [[-1.1, 0.34, 0.19], [0.84, -1.9, -0.05], [0.03, 0.37, -0.87]]}, {"site": "O2", "mean": -1.54, "tensor": [[-1.16, -0.3, 0.09], [-0.26, -2.1, -1.01], [0.2, -0.96, -1.34]]}, {"site": "O3", "mean": -1.16, "tensor": [[-1.04, 0.14, 0.08], [0.22, -1.11, -0.26], [0.08, -0.09, -1.32]]}, {"site": "O4", "mean": -1.33, "tensor": [[-1.27, -0.01, -0.17], [0.28, -1.05, -0.63], [0.06, -0.62, -1.67]]}, {"site": "O5", "mean": -1.25, "tensor": [[-1.31, 0.24, -0.29], [0.42, -1.11, -0.02], [-0.23, -0.11, -1.32]]}, {"site": "O6", "mean": -1.21, "tensor": [[-1.02, 0.02, -0.17], [-0.05, -1.06, 0], [-0.09, -0.09, -1.54]]}, {"site": "O7", "mean": -1.4, "tensor": [[-1.41, 0.01, -0.5], [0.04, -0.81, -0.27], [-0.73, -0.26, -1.98]]}, {"site": "S", "mean": -0.23, "tensor": [[-0.07, 0.02, 0.06], [0.1, -0.13, -0.05], [0.22, -0.06, -0.49]]}], "infrared_active_frequencies_cm-1": [52, 53, 54, 68, 77, 84, 95, 100, 103, 107, 118, 123, 126, 137, 142, 153, 155, 158, 162, 181, 183, 190, 195, 201, 205, 209, 213, 221, 224, 225, 233, 239, 254, 258, 260, 266, 289, 316, 320, 323, 325, 339, 343, 350, 360, 412, 416, 442, 451, 491, 492, 502, 503, 543, 546, 551, 552, 574, 575, 583, 586, 611, 616, 643, 645, 671, 673, 706, 708, 722, 724, 755, 758, 771, 773, 787, 808, 812, 822, 843, 844, 854, 865, 874, 880, 888, 897, 915, 915, 940, 944, 951, 952, 979, 981, 1009, 1010, 1070, 1072, 1104, 1105, 1176, 1177, 1198, 1198, 1222, 1223, 1280, 1284, 1296, 1297, 1350, 1351, 1397, 1400, 1408, 1412, 1448, 1450, 1480, 1482, 1584, 1613, 1613, 1646, 1647, 1649, 1667, 1669, 1700, 1701, 3029, 3029, 3045, 3046, 3056, 3056, 3129, 3129, 3174, 3178, 3257, 3262, 3276, 3290, 3334, 3335, 3372, 3373, 3433, 3438, 3641, 3642], "permittivity_that_each_adds": [0.0, 0.06, 0.12, 0.0, 0.04, 0.03, 0.06, 0.0, 0.05, 0.01, 0.01, 0.11, 0.02, 0.01, 0.0, 0.02, 0.0, 0.0, 0.01, 0.04, 0.02, 0.05, 0.0, 0.01, 0.01, 0.01, 0.03, 0.0, 0.02, 0.05, 0.09, 0.08, 0.05, 0.02, 0.04, 0.0, 0.0, 0.01, 0.03, 0.0, 0.01, 0.02, 0.01, 0.02, 0.03, 0.0, 0.02, 0.01, 0.0, 0.0, 0.0, 0.0, 0.0, 0.01, 0.0, 0.01, 0.0, 0.0, 0.0, 0.0, 0.0, 0.01, 0.0, 0.0, 0.01, 0.0, 0.0, 0.0, 0.0, 0.02, 0.0, 0.03, 0.0, 0.0, 0.01, 0.02, 0.01, 0.0, 0.01, 0.0, 0.0, 0.0, 0.03, 0.0, 0.01, 0.01, 0.0, 0.0, 0.0, 0.0, 0.0, 0.0, 0.0, 0.0, 0.0, 0.0, 0.0, 0.0, 0.0, 0.0, 0.0, 0.0, 0.0, 0.0, 0.0, 0.0, 0.0, 0.0, 0.0, 0.0, 0.0, 0.0, 0.0, 0.0, 0.0, 0.02, 0.0, 0.0, 0.0, 0.0, 0.0, 0.03, 0.03, 0.0, 0.01, 0.0, 0.0, 0.0, 0.0, 0.0, 0.0, 0.0, 0.0, 0.0, 0.0, 0.0, 0.0, 0.0, 0.0, 0.02, 0.0, 0.0, 0.01, 0.01, 0.0, 0.0, 0.0, 0.0, 0.01, 0.0, 0.01, 0.0, 0.0], "other_optical_frequencies_cm-1": [], "highest_polar_longitudinal_frequency_cm-1": 3646}, "ground_state": {"method": "r²SCAN+rVV10", "program": "dft", "energy_above_hull_meV_per_atom": 138, "magnetic_order": "ferromagnetic", "kind_of_order_is_decided_in_this_method": false}, "notes_on_the_results": {"notes": ["Of the 1.64 that the ions add to the mean permittivity, 0.12 comes from the vibration at 54 cm⁻¹ (kinetic energy 40% O, 28% S and 17% C). The polar vibrations' mean frequency, weighted by what each adds and taken over inverse squares, is 135 cm⁻¹. That leaves out those under 54 cm⁻¹, which together add only 0.06.", "The lowest optical vibration's kinetic energy is 38% O, 19% S, 18% C and 16% Co, and the highest one's 94% H.", "For comparison, the crystal was relaxed again and calculated wholly in PBEsol, with a U of 3.32 eV on Co, without dispersion forces. Its volume there is 1.8% larger. Its gap on the k-mesh is then 2.65 eV. That gives a mean electronic permittivity of 2.81 and a static one of 4.47, with the lowest vibration at 54 cm⁻¹. That relaxation, and any run in PBEsol with phonons or Berry phases, count in this record's times, but not in its values.", "The remaining notes are on the crystal's structure and ground state.", "The crystal's relaxation moved far from the starting structure.", "Its volume ends 6% smaller than in the measured structure from which it began. The calculation leaves out thermal and zero-point expansion.", "The magnetic order is undecided, since the lowest states are too close to rank with confidence."]}, "run_times": {"this_property": ["r²SCAN+rVV10 finite-difference Γ-point phonons with their ground state (52 atoms, 45 k-points, spin-polarised): 2.8 h on 16 vCPUs (Intel Xeon).", "r²SCAN+rVV10 single point with Berry-phase polarisation, 157 runs (52 atoms, 54 k-points, spin-polarised): 27 s to 4.6 min each on 16 vCPUs, summing to 3.4 h.", "HSE06 single point (52 atoms, 12 k-points, spin-polarised): 3.7 min on 16 vCPUs (Intel Xeon).", "HSE06 DFPT permittivity and Born charges with their ground state (52 atoms, 12 k-points, further k-points of its own for the field's response, spin-polarised): 7.8 min on 32 vCPUs (Intel Xeon).", "PBEsol+U single point, 2 runs (52 atoms, 24 k-points, spin-polarised): 8 to 19 s each on 16 vCPUs.", "PBEsol+U search for the lowest filling of the orbitals (52 atoms, 6 k-points, spin-polarised, light settings): 4.2 min on 4 vCPUs (Intel Xeon).", "PBEsol+U relaxation, 2 runs (52 atoms, spin-polarised): 83 s (24 k-points, 11 steps) and 96 s (96 k-points, 2 steps) on 16 vCPUs (Intel Xeon).", "PBEsol+U single point with band energies, 2 runs (52 atoms, 96 k-points, spin-polarised): 94 s (bands at 40 k-points) and 1.7 min (bands at 80 k-points) on 16 vCPUs (Intel Xeon).", "PBEsol+U DFPT Γ-point phonons, permittivity and Born charges with their ground state (52 atoms, 24 k-points, spin-polarised): 1.9 h on 16 vCPUs (Intel Xeon).", "Together these used 137 vCPU-hours."]}}